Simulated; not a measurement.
{"formula": "VPtGa", "space_group": "P2_1/m", "property": "magnetic ground state among collinear orders", "method": {"name": "r²SCAN", "program": "dft", "known_error": "On metals of V to Ni other than oxides and halides in our tests, it told rightly whether a magnet has a net moment or is an antiferromagnet in 82 of 96, made strong magnets' net moments 14% too large on average, and gave moments to 13 of 22 that have no magnetic order. Its competing phases and elements may have used any of our builds. Put on one zero, their energies agreed within 0.13 meV per atom in nine of ten, but about one magnetic run in fifty ended in another state."}, "notes": ["The moments are spins alone, and a site's is that within a sphere whose radius is about 0.4 of its atom's shortest bond.", "The values with spin–orbit coupling rest on a further run, with no atom moved and the spins started along c. All the others leave it out.", "Plain r²SCAN's moments in the antiferromagnetic metals that we tested were about right where the measured ones are large, but 1 to 2 μB too high where those are about 2 μB or less. Plain r²SCAN also gives moments, small or large, to many metals that have no magnetic order."], "caution": "Some of these results are doubtful; see the notes after them.", "structure": {"cell": {"a": 3.805, "b": 3.595, "c": 6.52, "beta": 100.7}, "sites": [["V", "2e", 0.248, 0.25, 0.0039], ["Pt", "2e", 0.6555, 0.25, 0.6763], ["Ga", "2e", 0.8517, 0.25, 0.3182]], "relaxed_in": "r²SCAN", "starting_structure": "a calculated one from the Alexandria database"}, "values": {"magnetic_order": "antiferromagnetic", "kind_of_order_is_decided_in_this_method": true, "net_moment_μB_per_formula_unit": 0.0, "site_moments_μB": {"V": [1.33, -1.33]}, "with_spin_orbit": {"sizes_of_spin_moments_μB": {"V": 1.32}}, "without_it_on_the_same_k_points": {"sizes_of_spin_moments_μB": {"V": 1.34}}, "list_of_orders": [{"order": "the ground state's order (spins opposed in all of the V–V pairs at 2.60 Å, all at 2.64 Å and all at 6.52 Å)", "energy_meV_per_magnetic_atom": -113}, {"order": "spins opposed in all of the V–V pairs at 2.60 Å, all at 2.64 Å and none at 6.52 Å", "energy_meV_per_magnetic_atom": -107}, {"order": "spins opposed in half of the V–V pairs at 2.60 Å, half at 2.64 Å and all at 6.52 Å (0.9 μB on V)", "energy_meV_per_magnetic_atom": -25}, {"order": "spins opposed in all of the V–V pairs at 2.60 Å, none at 2.64 Å and all at 6.52 Å (0.3 μB on V)", "energy_meV_per_magnetic_atom": -0.6}, {"order": "no moments", "energy_meV_per_magnetic_atom": 0}]}, "ground_state": {"method": "r²SCAN", "program": "dft", "energy_above_hull_meV_per_atom": 59}, "notes_on_the_results": {"notes": ["By their coarse meshes of k-points, the list's energies can be several meV off.", "The crystal lies 59 meV per atom above another structure of this formula, one built by analogy with a form of MnPtGa, in space group P6_3/mmc.", "Spins are opposed in all of the V–V pairs at 2.60 Å and in all at 2.64 Å. Only some starts reach its moments, and DFT often gives such a metal moments that the real one lacks, so this one's may not be real.", "This is the lowest state found from 22 collinear starts. The list's distances and energies, per V, are from rougher runs with fewer k-points, on one structure close to the final one. With the two compared states relaxed and with the full k-points, this state lies 97 meV per V below the state without moments."]}}